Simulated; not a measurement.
{"formula": "Hf4VIr3", "space_group": "I4/mmm", "property": "plasma frequency and Fermi velocity", "method": {"name": "r²SCAN", "program": "The DFT code and BoltzTraP2 26.3.1", "known_error": "In our tests on 28 metals, its plasma frequencies missed the measured ones by 13% in the median and were mostly too high, most of all in the magnets Fe and FeSn, at 1.7 and 2.6 times the measured."}, "notes": ["BoltzTraP2 interpolated the bands from 338 irreducible k-points. The sums over the Fermi surface are at 300 K, without spin–orbit coupling. The plasma frequency is Drude's, unscreened. All electrons are taken to have one mean free path λ, which isn't calculated. Correlations that make electrons heavier are left out.", "These are the figures of the magnetic order that is given, and can change much with that order.", "The remaining notes are on the crystal's structure and ground state.", "r²SCAN can give a metal moments that are too large, or that the real one lacks, and can choose the wrong order."], "caution": "The crystal's structure or ground state is in some doubt; see the notes after the results.", "structure": {"cell": {"a": 4.649, "c": 12.805}, "sites": [["Hf", "8g", 0, 0.5, 0.1252], ["V", "2a", 0, 0, 0], ["Ir", "2b", 0, 0, 0.5], ["Ir", "4e", 0, 0, 0.248]], "relaxed_in": "r²SCAN", "starting_structure": "a calculated one from the Alexandria database"}, "values": {"plasma_frequency_eV": 3.72, "rms_fermi_velocity_1e5_m_per_s": 3.82, "resistivity_times_mean_free_path_1e-16_ohm_m2": 16.3, "lowest_plasma_frequency_eV": 2.67, "highest_plasma_frequency_eV": 4.14, "resistivity_times_mean_free_path_along_best_axis_1e-16_ohm_m2": 13.5, "resistivity_times_mean_free_path_along_worst_axis_1e-16_ohm_m2": 27.3, "spin_polarisation_of_current_percent": 35}, "ground_state": {"method": "r²SCAN", "program": "dft", "energy_above_hull_meV_per_atom": 62, "magnetic_order": "ferromagnetic", "kind_of_order_is_decided_in_this_method": false}, "notes_on_the_results": {"notes": ["The plasma frequency is 4.14 eV in the ab plane and 2.67 along c, with a root mean square of 3.72.", "The resistivity times λ is 13.5 × 10⁻¹⁶ Ω m² in the ab plane and 27.3 along c, with a harmonic mean of 16.3.", "The mean plasma frequency is 3.05 eV for the majority spin and 2.12 eV for the minority spin, which add in squares. In these sums the two spins have 0.15 and 0.47 states per eV and atom, with root-mean-square velocities of 6.35 and 2.51 × 10⁵ m/s. With one relaxation time, the current's spin polarisation is 35%, in favour of the majority spin.", "The remaining notes are on the crystal's structure and ground state.", "The magnetic order is undecided, since the lowest states are too close to rank with confidence."]}, "run_times": {"this_property": ["r²SCAN single point with band energies, 5 runs (8 atoms, 784 k-points, spin-polarised): from 23 s (bands at 60 k-points) to 43 s (bands at 320 k-points) on 16 vCPUs, summing to 2.8 min.", "BoltzTraP2, band interpolation and Boltzmann transport, 3 runs (8 atoms, 14 bands): from 7 s (153 irreducible k-points) to 10 s (338 irreducible k-points) on 4 vCPUs (AMD EPYC), summing to 25 s.", "Together these used 46 vCPU-minutes."]}}